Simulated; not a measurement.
{"formula": "Mg5CdO6", "space_group": "C2/m", "property": "Seebeck coefficient against doping and temperature", "of": {"carriers": "electrons"}, "method": {"name": "Boltzmann equation at a constant relaxation time, on r²SCAN's bands with spin–orbit coupling", "program": "Our DFT code and BoltzTraP2 26.3.1", "known_error": "In our only tests with gaps over 1 eV in r²SCAN, on three oxides and TiCoSb, whose gaps reach 2.2 eV, it fell short of all 14 measured coefficients, typically by a third."}, "notes": ["BoltzTraP2 interpolated the bands from 246 k-points that symmetry leaves distinct, and misses further points near the edges by about 1 meV.", "Each mass is that of one parabolic band with as many electrons and the same conductivity or Seebeck coefficient.", "The values without an axis are for grains of all orientations side by side. In so low a symmetry the axes are the conductivity's principal ones, which are found anew at each doping and temperature.", "While one sign of carrier conducts, the coefficient depends on how the relaxation time changes with energy, and not on its length. The second set of values has scattering in proportion to the density of states, which in doped crystals missed measurements by more, nearly always falling short, and sometimes had the wrong sign.", "The highest power factor is sought among the dopings of 10¹⁷ to 10²¹ per cm³ that give the coefficient the carriers' own sign, and leave the Fermi level within 0.5 eV of the gap.", "Doping only moves the Fermi level in the static crystal's bands, which is crude at 10²¹ per cm³. Phonon drag and polarons are left out, and whether the crystal can be so doped or so heated isn't calculated.", "The remaining notes are on the crystal's structure and ground state.", "The gap in r²SCAN is typically 20 to 30% too narrow, by our tests."], "caution": "Some of these results are doubtful; see the notes after them.", "values": {"net_doping_per_cm3": [1e+18, 1e+19, 1e+20, 1e+21], "seebeck_coefficient_microvolt_per_K": {"300 K": [-356, -170, -49, null], "600 K": [-446, -252, -93, null], "900 K": [-500, -304, -130, null]}, "seebeck_coefficient_with_scattering_by_density_of_states_microvolt_per_K": {"300 K": [-306, -130, -29, null], "600 K": [-396, -206, -59, null], "900 K": [-448, -254, -88, null]}, "seebeck_coefficient_by_axis_microvolt_per_K": {"best conducting": {"300 K": [-356, -170, -49, null], "600 K": [-446, -252, -93, null], "900 K": [-500, -304, -130, null]}, "second": {"300 K": [-356, -170, -49, null], "600 K": [-446, -252, -93, null], "900 K": [-500, -304, -130, null]}, "third": {"300 K": [-356, -170, -49, null], "600 K": [-446, -252, -93, null], "900 K": [-500, -304, -130, null]}}, "conductivity_over_relaxation_time_1e18_per_ohm_m_s": {"300 K": [0.081, 0.8, 7.4, null], "600 K": [0.078, 0.78, 7.3, null], "900 K": [0.076, 0.75, 7.1, null]}, "conductivity_over_relaxation_time_by_axis_1e18_per_ohm_m_s": {"best conducting": {"300 K": [0.081, 0.81, 7.5, null], "600 K": [0.079, 0.78, 7.4, null], "900 K": [0.076, 0.76, 7.2, null]}, "second": {"300 K": [0.081, 0.8, 7.4, null], "600 K": [0.078, 0.78, 7.3, null], "900 K": [0.076, 0.75, 7.1, null]}, "third": {"300 K": [0.08, 0.79, 7.3, null], "600 K": [0.077, 0.77, 7.2, null], "900 K": [0.075, 0.74, 7.1, null]}}, "fermi_level_above_the_conduction_band_bottom_eV": {"300 K": [-0.04, 0.04, 0.22, null], "600 K": [-0.14, -0.01, 0.21, null], "900 K": [-0.26, -0.07, 0.19, null]}, "conductivity_mass_in_electron_masses": {"300 K": [0.35, 0.35, 0.38, null], "600 K": [0.36, 0.36, 0.39, null], "900 K": [0.37, 0.38, 0.39, null]}, "seebeck_mass_in_electron_masses": {"300 K": [0.34, 0.34, 0.35, null], "600 K": [0.35, 0.35, 0.35, null], "900 K": [0.35, 0.35, 0.36, null]}, "highest_power_factor_over_relaxation_time_1e10_W_per_m_K2_s": {"300 K": 2.4, "600 K": 6.7, "900 K": 12}, "doping_at_that_power_factor_per_cm3": {"300 K": 2e+19, "600 K": 5e+19, "900 K": 9e+19}, "seebeck_coefficient_at_that_power_factor_microvolt_per_K": {"300 K": -131, "600 K": -135, "900 K": -134}, "gap_of_these_bands_eV": 3.66}, "structure": {"cell": {"a": 5.284, "b": 9.145, "c": 5.275, "beta": 109.63}, "sites": [["Mg", "2a", 0, 0, 0], ["Mg", "4g", 0, 0.3331, 0], ["Mg", "4h", 0, 0.1675, 0.5], ["Cd", "2d", 0, 0.5, 0.5], ["O", "4i", 0.2371, 0, 0.7657], ["O", "8j", 0.2373, 0.1761, 0.2434]], "relaxed_in": "r²SCAN", "starting_structure": "a calculated one from the Alexandria database"}, "ground_state": {"method": "r²SCAN", "program": "our DFT code", "energy_above_hull_meV_per_atom": 55, "magnetic_order": "none"}, "repeats": [{"of": "Boltzmann transport at a constant relaxation time", "report": ["Where the record gives no value, any figure that this repeat has for it isn't a value either.", "It rests on VASP's bands in r²SCAN, with spin–orbit coupling. Only the bands were repeated. Any amount by which they were moved apart is set by the first code's gaps, and is unchecked. The interpolation, the sums and what is assumed of the scattering are the same for both codes.", "The bands then have a gap of 3.63 eV.", "At the same dopings, the Seebeck coefficients in μV/K are −355, −170, −48 and none at 300 K; −445, −252, −93 and none at 600 K; −499, −304, −129 and none at 900 K.", "The doped conductivities over the relaxation time, in 10¹⁸/(Ω m s), are 0.081, 0.8, 7.4 and none at 300 K; 0.078, 0.78, 7.3 and none at 600 K; 0.076, 0.75, 7.2 and none at 900 K."], "run_times": {"this_calculation": ["BoltzTraP2, band interpolation and Boltzmann transport (12 atoms, 6 bands, 252 irreducible k-points): 9 s on 4 vCPUs (AMD EPYC).", "BoltzTraP2, band interpolation and search for valleys (12 atoms, 6 bands, 252 irreducible k-points): 5 s on 4 vCPUs (AMD EPYC)."]}}], "notes_on_the_results": {"notes": ["The bands have a gap of 3.66 eV, against a gap of 3.66 eV without spin–orbit coupling.", "Within 0.3 eV of their bottom, the conduction bands have minima at Γ (one valley).", "A null Seebeck coefficient at one doping is where the Fermi level would lie over 0.5 eV beyond the gap, which wasn't calculated."]}, "run_times": {"this_property": ["Our DFT code, r²SCAN+SOC single point with band energies, 3 runs (12 atoms, 100 k-points): from 13 s (bands at 48 k-points) to 18 s (bands at 144 k-points) on 16 vCPUs (AMD EPYC), summing to 48 s.", "BoltzTraP2, band interpolation and Boltzmann transport (12 atoms, 6 bands, 246 irreducible k-points): 7 s on 4 vCPUs (AMD EPYC).", "BoltzTraP2, band interpolation and search for valleys (12 atoms, 6 bands, 246 irreducible k-points): 4 s on 4 vCPUs (AMD EPYC).", "Together these used 14 vCPU-minutes."]}}